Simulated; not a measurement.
{"formula": "Li2CN2", "space_group": "I4/mmm", "property": "point defect", "of": {"defect": "interstitial Cu"}, "method": {"name": "HSE06 supercell at one k-point, with the atoms held where r²SCAN left them after a search in PBEsol, and corrected for its size", "program": "VASP 6.6.1, with our DFT code for the band gap and the permittivities, and pydefect 0.10.1 for the correction", "known_error": "Twelve levels of V to Ni in five semiconductors, none an oxide or halide, lay 0.2 eV too near the valence band on average and up to 0.75."}, "notes": ["Charges from +3 to −1 were calculated, in a supercell of 80 atoms whose images lie 10.3 Å apart. There, at one mean-value k-point, away from Γ, VASP relaxed nine defect structures with PBEsol, and then, with r²SCAN, the best at each charge that the defect held. A relaxation stops, often at its first step in the second functional, once it is predicted to gain under 4 meV more in the first or 8 meV in the second, and that gain is counted. One that runs out of steps may have up to 50 meV left. The size correction (after Kumagai and Oba) uses a static permittivity of 4.0 to 7.0 by axis.", "VASP then ran HSE06 on four of the defect's structures and on the perfect cell, with the atoms held. Those are the states that were stable in r²SCAN or might become so, with any other spin that lay lowest in PBEsol but that neither of the two could hold, and the hybrid hasn't tested any other charge. The valence-band top is the perfect cell's highest level, moved by r²SCAN's step from its k-point to the true top, and the gap of 4.9 eV is HSE06's by our DFT code.", "Where Cu has a partly filled d or f shell, its levels are less sure, since its structures and spins come from semilocal functionals, and a hybrid too can misplace such a shell.", "Each charge's spin was chosen at a k-point that splits degenerate levels, and in PBEsol unless another came close there, so a higher one may be the true one. Only its likeliest places were calculated, so a lower one may have been missed. Only the nearest neighbours are listed, so longer bonds may be left out.", "The remaining notes are on the crystal's structure and ground state.", "The gap in r²SCAN is typically 20 to 30% too narrow, by our tests."], "caution": "Some of these results are doubtful; see the notes after them.", "values": {"host_band_gap_eV": 4.89, "stable_charges": [1, 0, -1], "transition_levels": [{"charges": "+1/0", "above_valence_band_eV": 2.81, "below_conduction_band_eV": 2.08}, {"charges": "0/-1", "above_valence_band_eV": 3.62, "below_conduction_band_eV": 1.27}]}, "structure": {"cell": {"a": 3.656, "c": 8.705}, "sites": [["Li", "4d", 0, 0.5, 0.25], ["C", "2a", 0, 0, 0], ["N", "4e", 0, 0, 0.141]], "relaxed_in": "r²SCAN", "starting_structure": "a measured one from the Crystallography Open Database"}, "ground_state": {"method": "r²SCAN", "program": "our DFT code", "energy_above_hull_meV_per_atom": 0, "magnetic_order": "none"}, "notes_on_the_results": {"notes": ["As the Fermi level rises through the gap, the defect's charge goes from +1 to 0, then −1. (+1/0) lies 2.81 eV above the valence-band top and 2.08 eV below the conduction-band bottom. (0/−1) lies 3.62 eV above the valence-band top and 1.27 eV below the conduction-band bottom.", "Counting from the valence-band top, the study from r²SCAN's energies, in the same gap, has (+2/+1) at 0.09 eV; (+1/0) at 2.72 eV; (0/−1) at 3.47 eV.", "At a charge of +1, it has 5 N at 2.25 to 2.40 Å, 4 Li at 2.38 to 2.41 Å and 4 C at 2.63 to 2.69 Å. At a charge of 0, with one unpaired electron and 65% of the atoms' spin on one Cu, it has 4 C at 2.46 to 2.77 Å, 6 N at 2.72 to 2.97 Å and 8 Li at 2.76 to 2.93 Å. At a charge of −1, it has 4 C at 2.72 Å, 8 Li at 2.73 Å and 10 N at 2.99 to 3.15 Å.", "HSE06 often makes so wide a gap too narrow, by a few tenths of an eV or, in the widest, by over 2 eV, so levels may lie further from one edge or both than is given, and one just inside the true gap may be missed.", "The remaining notes are on the crystal's structure and ground state.", "Learned potentials relaxed some other structures of this formula and put them higher, and DFT didn't calculate them, so one may still be lower."]}, "run_times": {"this_property": ["Our DFT code, r²SCAN single point (5 atoms, 147 k-points): 4 s on 4 vCPUs (AMD EPYC).", "Our DFT code, HSE06 single point with band energies (5 atoms, 75 k-points, bands at 1 k-point): 4 s on 16 vCPUs (AMD EPYC).", "Our DFT code, r²SCAN single point with band energies (5 atoms, 432 k-points, bands at 4 k-points): 5 s on 4 vCPUs (AMD EPYC).", "Our DFT code, r²SCAN DFPT Γ-point phonons, permittivity and Born charges with their ground state (5 atoms, 147 k-points, further k-points of its own for the field's response): 12 s on 4 vCPUs (AMD EPYC).", "pydefect, finite-size charge corrections, 14 runs: 2 to 3 s each on 4 vCPUs (AMD EPYC), summing to 41 s.", "Its runs, timed or not, include those on the perfect crystal, and the semilocal search for the defect's structures."]}}